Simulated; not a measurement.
{"subject": "Diffusion of one Cr adatom on bare RuAl(110)", "series": ["Adatoms on bare RuAl(110), in which the adatom changes", "Cr adatoms on bare faces of compounds and semiconductors, in which the substrate changes"], "substrate": "The cell has Al₃₂Ru₃₂ and one adatom, in 11.91 × 10.31 Å at 125°, and is 21.8 Å high. The slab was cut from the bulk crystal, with 4 atomic layers. The lowest 2 are held at the bulk's places. Its lattice constants are r²SCAN+rVV10's. In r²SCAN+rVV10 this slab is slightly lower with weak magnetic moments, which may be an artefact of the functional. The clean slab was relaxed in each semilocal method, also from one random shake, which found nothing lower by over 0.02 eV.", "method": {"rev-vdW-DF2": "Plane-wave PAW in the DFT code, with a cutoff of 420 eV (the middle of a smooth one), 3 × 3 k-points centred on Γ, Gaussian smearing of 0.15 eV extrapolated to zero, and a dipole correction. Spin is collinear, with a free moment. Each site and saddle is converged to 0.03 eV/Å on DFT's own forces, and each saddle's DFT curvature along its path is negative or nearly zero, unless a doubt says otherwise. Forces had an SCF tolerance of 1e-6 eV an atom, which is looser than the default. Each energy had the default, and the program's search for lower electronic states. In a magnetic slab that search keeps the order of the slab's moments.", "r²SCAN+rVV10": "Converged in the same way in the same cell, with a cutoff of 510 eV. Its points began at rev-vdW-DF2's, and it had no search of its own for other sites or paths.", "RPBE": "Converged in the same way in the same cell, with a cutoff of 420 eV. Its points began at rev-vdW-DF2's, and it had no search of its own for other sites or paths.", "search": "The learned potential PET-OMat-S v1.0.0, corrected to this case's 19 rev-vdW-DF2 points, proposed the structures. From 9 unlike places it found 2 sites and traced 2 paths between sites. Exchange with the surface's atoms isn't covered. Every energy here is DFT's, but which sites a saddle joins, and the stability of each point in other directions, rest on that corrected potential.", "left_out": "The energies have no zero-point or thermal part, and no spin–orbit coupling. The cell is neutral, and the surface has no defects but those named."}, "known_errors": ["Against 87 measured barriers on flat faces, mostly of metals, r²SCAN+rVV10's median error is 26% (0.08 eV), more often too high than too low, which misses our mark of 20%. Between cases that share an adatom or a substrate and differ by over 0.1 eV, it has the right order in 169 of 186 pairs, with a mean error of 47% of the mean difference. The measurements have errors too, and those of different laboratories sometimes differ severalfold. Only 9 of them aren't on metals (Ge(001), Si(001), TiO2(110), graphene), and there the median error is 31% (0.09 eV), or 26% in PBEsol.", "Against 26 measured adsorption energies of metal atoms, nearly all on metals, r²SCAN+rVV10's median error is 26% (0.53 eV; always guessing the measured median gives 15%), and it binds too strongly in 21. That misses our mark of 10%.", "A harder search from other starts, begun on another potential, was made for 19 random cases of this sort (4 slower ones, on the less symmetric faces above all, had not ended, and may do worse). It changed 1 of 18 barriers by over 0.03 eV (+0.12 eV), and 3 more had a value in only one of the searches. Rearranged structures are only met by chance, and it met one over 0.1 eV below the usual search's lowest in 4 of those cases. In one its lowest site was 0.1 eV (3%) lower.", "Thicker or wider slabs of this sort weren't tried with an adatom."], "meanings": "An adsorption energy is from the clean slab and the free atom, and is negative where the atom binds. A barrier for hopping is the highest saddle on the lowest route that was found from the adatom's lowest site to a copy of it, less that site's energy. A structure counts as rearranged, and not as a site, if an atom of the slab has left its place, or if the adatom lies over 2 Å below where it would touch the slab from above (by covalent radii).", "doubts": ["Some of these results are doubtful; see the notes after them."], "energies_eV": {"barrier for hopping, in the easiest direction": {"rev-vdW-DF2": 0.775, "r²SCAN+rVV10": 0.613, "RPBE": 0.633}, "adsorption energy": {"rev-vdW-DF2": -3.355, "r²SCAN+rVV10": -3.114, "RPBE": -2.748}}, "agreement_between_methods": ["The barrier for hopping spans 0.162 eV among these 3 methods, or 24% of their mean size.", "The adsorption energy spans 0.607 eV among these 3 methods, or 20% of their mean size.", "They agree on the sign of each energy that more than one of them gives."], "rates_per_second": {"about": "At 25, 100, 250 and 400 °C, for crossing one copy of that saddle from the site that its barrier counts from, by transition-state theory with no tunnelling or recrossing. Every method takes rev-vdW-DF2's prefactors, which treat the adatom alone, on a held slab, as a quantum harmonic oscillator. The prefactors haven't been checked against measurements, and an error of 0.1 eV in a barrier changes a rate 49-fold at 25 °C and 5.6-fold at 400 °C.", "hopping, in the easiest direction": {"prefactor": "5.9e12, 5.9e12, 5.8e12, 5.8e12 (from vibrations of 3.1, 4.2 and 5.1 THz at the site, and 2.3 and 5.0 THz across the saddle)", "rev-vdW-DF2": "4.7e-1, 2.0e2, 2.0e5, 9.2e6", "r²SCAN+rVV10": "2.6e2, 3.1e4, 7.3e6, 1.5e8", "RPBE": "1.2e2, 1.7e4, 4.7e6, 1.1e8", "fastest_over_slowest": "5.5e2, 1.5e2, 36, 16"}}, "routes_in_rev-vdW-DF2": {"barrier for hopping, in the easiest direction": "Routes of this height span the whole plane. On the corrected potential one of them has 1 move, of 3.0 Å, and advances by (-3.0, 0.0) Å."}, "sites_and_saddles_in_rev-vdW-DF2": {"lowest site": {"nearest_neighbours_A": "2 Ru at 2.30", "height_over_the_clean_slab's_outermost_atom_A": 1.75, "most_displaced_atom_of_the_slab": "Al, by 0.06 Å", "adatom's_Bader_charge_e": 0.35, "adatom's_Hirshfeld_moment_muB": 2.91, "cell's_moment_muB": 2.42, "change_in_the_work_function_eV": -0.5, "atoms_around_the_adatom_A": "Cr 0.00 0.00 0.00; Ru -1.50 0.00 -1.74; Ru 1.50 0.00 -1.74; Al 0.00 2.16 -1.73; Al 0.00 -2.16 -1.73; Al 0.00 0.00 -3.90; Al 2.96 2.12 -1.74; Al 2.96 -2.12 -1.74; Al -2.97 2.12 -1.74; Al -2.97 -2.12 -1.74"}, "saddle of the hop": {"energy_over_the_lowest_site_eV": 0.775, "nearest_neighbours_A": "1 Ru at 2.34", "height_over_the_clean_slab's_outermost_atom_A": 2.0, "most_displaced_atom_of_the_slab": "Al, by 0.09 Å", "adatom's_Bader_charge_e": 0.33, "adatom's_Hirshfeld_moment_muB": 4.03, "cell's_moment_muB": 3.91, "change_in_the_work_function_eV": -0.54, "adatom's_rough_share_of_the_motion_along_the_path": 0.93, "atoms_around_the_adatom_A": "Cr 0.00 0.00 0.00; Ru -0.19 1.14 -2.03; Al 1.36 -1.00 -2.06; Al -1.70 -0.99 -2.01; Ru 2.78 1.14 -2.01; Ru -0.18 -3.06 -2.01; Ru -3.14 1.15 -2.04; Al 1.30 3.24 -1.98; Al -1.66 3.25 -1.99"}, "other site 1": {"energy_over_the_lowest_site_eV": 0.726, "nearest_neighbours_A": "2 Al at 2.56, 1 Ru at 2.67, 1 Ru at 2.68", "height_over_the_clean_slab's_outermost_atom_A": 1.86, "most_displaced_atom_of_the_slab": "Al, by 0.18 Å", "adatom's_Bader_charge_e": 0.26, "adatom's_Hirshfeld_moment_muB": 3.91, "cell's_moment_muB": 3.81, "change_in_the_work_function_eV": -0.51, "atoms_around_the_adatom_A": "Cr 0.00 0.00 0.00; Al -1.64 0.01 -1.96; Al 1.64 0.01 -1.96; Ru 0.00 -1.97 -1.80; Ru 0.00 1.99 -1.80; Ru 0.00 0.01 -3.99; Ru -3.02 -2.13 -1.89; Ru 3.02 -2.13 -1.89; Ru -3.02 2.15 -1.89; Ru 3.02 2.15 -1.89"}}, "clean_surface": {"work_function_eV": {"rev-vdW-DF2": 4.91, "r²SCAN+rVV10": 4.83, "RPBE": 4.59}, "top_layer's_d_band_centre_from_the_Fermi_level_eV": {"rev-vdW-DF2": {"Ru": -0.86}}, "largest_Hirshfeld_moment_of_an_atom_muB": {"rev-vdW-DF2": 0.0, "r²SCAN+rVV10": 0.32, "RPBE": 0.0}}, "free_atom": {"moment_muB": {"rev-vdW-DF2": 6.0, "r²SCAN+rVV10": 6.0, "RPBE": 6.0}}, "notes_on_the_results": {"doubts": ["For the lowest site, saddle of the hop and clean slab, the program warned in r²SCAN+rVV10 that a lower magnetic order may exist.", "The clean slab is magnetic in r²SCAN+rVV10 (up to 0.32 μB on an atom), but not in rev-vdW-DF2 and RPBE. That magnetism may be an error of the functional, which its values then carry."]}, "run_times": ["r²SCAN+rVV10 relaxation of a clean slab (64 atoms): 1,254 s on 16 vCPUs (AMD EPYC).", "rev-vdW-DF2 relaxation of a clean slab, 2 runs (64 atoms): 90 to 283 s each on 16 vCPUs (AMD EPYC).", "search for sites and paths on the learned potential PET-OMat-S v1.0.0 (65 atoms): 49 s on 8 vCPUs (Intel Xeon).", "rev-vdW-DF2 single points that steer the search in the DFT code, 4 runs (65 atoms): 12 to 17 s each on one H100.", "search for sites and paths on the learned potential PET-OMat-S v1.0.0, corrected to the DFT points so far, 3 runs (65 atoms): 116 to 127 s each on 8 vCPUs (AMD EPYC, Intel Xeon).", "rev-vdW-DF2 points that settle a minimum, and its search for lower states, in the DFT code, 2 runs (65 atoms): 43 to 45 s each on one H100.", "rev-vdW-DF2 points that settle a saddle, and its search for lower states, in the DFT code (65 atoms): 37 s on one H100.", "rev-vdW-DF2 single point of a clean slab, with the search for lower states, in the DFT code (64 atoms): 183 s on 16 vCPUs (AMD EPYC).", "rev-vdW-DF2 states of a free atom in the DFT code (1 atoms): 19 s on 8 vCPUs (AMD EPYC).", "rev-vdW-DF2 single points for the adatom's vibrations in the DFT code, 2 runs (65 atoms): 25 to 37 s each on one H100.", "r²SCAN+rVV10 single point of a clean slab, with the search for lower states, in the DFT code (64 atoms): 528 s on 16 vCPUs (AMD EPYC).", "r²SCAN+rVV10 states of a free atom in the DFT code (1 atoms): 31 s on 8 vCPUs (AMD EPYC).", "r²SCAN+rVV10 points that settle a minimum, and its search for lower states, in the DFT code (65 atoms): 46 s on one H100.", "r²SCAN+rVV10 points that settle a saddle, and its search for lower states, in the DFT code (65 atoms): 49 s on one H100.", "RPBE relaxation of a clean slab, 2 runs (64 atoms): 79 to 199 s each on 16 vCPUs (AMD EPYC).", "RPBE single point of a clean slab, with the search for lower states, in the DFT code (64 atoms): 186 s on 16 vCPUs (AMD EPYC).", "RPBE states of a free atom in the DFT code (1 atoms): 10 s on 8 vCPUs (AMD EPYC).", "RPBE points that settle a minimum, and its search for lower states, in the DFT code (65 atoms): 27 s on one H100.", "RPBE points that settle a saddle, and its search for lower states, in the DFT code (65 atoms): 69 s on one H100."]}